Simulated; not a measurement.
{"formula": "Cr3PdN", "space_group": "P-4m2", "property": "altermagnetism and spin splitting", "method": {"name": "r²SCAN", "program": "dft", "known_error": "Its classing of a given order agreed with a second analysis for all 137 antiferromagnets in our tests, so it is as sure as the calculated order and structure."}, "notes": ["The remaining notes are on the crystal's structure and ground state.", "A non-collinear magnetic order, of which none was calculated, may be lower.", "r²SCAN can give a metal moments that are too large, or that the real one lacks, and can choose the wrong order.", "r²SCAN's large moments on Cr made several metals' volumes over 5% too large in our tests.", "r²SCAN puts the magnetic metals Cr, Fe and Co too low in energy beside many of their compounds, so this crystal's energy above the hull may be too high."], "structure": {"cell": {"a": 3.943, "c": 4.037}, "sites": [["Cr", "1a", 0, 0, 0], ["Cr", "2g", 0, 0.5, 0.4733], ["Pd", "1b", 0.5, 0.5, 0], ["N", "1d", 0, 0, 0.5]], "relaxed_in": "r²SCAN", "starting_structure": "a calculated one from the Materials Project"}, "values": {"is_altermagnet": false, "largest_spin_moment_within_a_sphere_μB": 2.6}, "ground_state": {"method": "r²SCAN", "program": "dft", "energy_above_hull_meV_per_atom": 24, "magnetic_order": "antiferromagnetic"}, "notes_on_the_results": {"notes": ["In the calculated order, spins are opposed in all of the Cr1–Cr2 pairs at 2.75 Å and in all of the Cr2–Cr2 pairs at 2.80 Å. An element's sites are numbered as they come in the structure. The real crystal's pattern can be another.", "It isn't an altermagnet, since a translation takes one spin's atoms to the other's, which makes the two spins' bands the same at every k-point. None of the orders that were searched is one.", "The remaining notes are on the crystal's structure and ground state.", "The crystal's relaxation began in space group Pm-3m with 5 atoms in the primitive cell, and didn't keep that symmetry."]}}